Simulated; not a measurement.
{"formula": "C24H28N2O6", "space_group": "P-1", "property": "orbital make-up of the electronic states", "method": {"name": "r²SCAN+rVV10, with Löwdin's projections of the states", "program": "our DFT code", "known_error": "In our tests on 61 crystals, our DFT code and VASP agreed within 0.05 eV on a centre and 1 point on a share nine times in ten, but another choice of orbitals often changes a share by 10 to 60% of itself, and typically moves a centre by 0.1 eV, or by 0.3 for an early metal's d and 0.7 for a metal's p."}, "notes": ["Our DFT code projects the states on free atoms' orbitals, made orthogonal by Löwdin's method, and our own script averages over energy, so counts and shares are approximate.", "A shell's centre is the mean energy of the middle 80% of its filled states, over all its element's atoms, and its marks are the means around their 10% and 90% points. Its count includes its share of the bonds, so a formally empty shell has one too.", "Energies are from the valence-band top, and states are counted down to −12 eV. A shell may have gaps between its marks, so its centre is a mean and needn't be a level. Weight in a distant band can pull a mark far out, and the centre too.", "The shares of the highest filled and the lowest empty state are means over any states that are degenerate with them. Those within 0.3 eV can differ, since a flatter band nearby can outweigh that state.", "The rest of the states lies in shells that aren't named, such as most elements' outer s, or in no orbital, as between the atoms.", "The remaining notes are on the crystal's structure and ground state.", "In a crystal of molecules, the gap in r²SCAN+rVV10 was typically 35 to 45% narrower than by G₀W₀ in our tests."], "caution": "Some of these results are doubtful; see the notes after them.", "values": {"filled_shells": {"C 2p": {"electrons_per_atom": 2.8, "centre_eV": -5.49, "lower_mark_eV": -9.9, "upper_mark_eV": -1.7}, "H 1s": {"electrons_per_atom": 0.6, "centre_eV": -6.49, "lower_mark_eV": -10.7, "upper_mark_eV": -3.5}, "O 2p": {"electrons_per_atom": 4.6, "centre_eV": -4.75, "lower_mark_eV": -9.3, "upper_mark_eV": -1.6}, "N 2p": {"electrons_per_atom": 4.1, "centre_eV": -6.19, "lower_mark_eV": -10.5, "upper_mark_eV": -1.9}}, "shares_within_0.3_eV_of_the_valence_band_top_percent": {"C 2p": 66, "O 2p": 32, "the rest": 1}, "shares_within_0.3_eV_of_the_conduction_band_bottom_percent": {"C 2p": 77, "O 2p": 9, "N 2p": 8, "H 1s": 1, "the rest": 5}, "shares_of_the_highest_filled_state_percent": {"C 2p": 66, "O 2p": 32, "the rest": 1}, "shares_of_the_lowest_empty_state_percent": {"C 2p": 73, "O 2p": 11, "N 2p": 9, "H 1s": 2, "the rest": 5}}, "structure": {"cell": {"a": 6.955, "b": 8.921, "c": 9.351, "alpha": 100.52, "beta": 101.96, "gamma": 107.99}, "sites": [["C", "2i", 0.0477, 0.4841, 0.1482], ["C", "2i", 0.125, 0.6345, 0.9638], ["C", "2i", 0.1727, 0.618, 0.1107], ["C", "2i", 0.1877, 0.8839, 0.5942], ["C", "2i", 0.2303, 0.1338, 0.7786], ["C", "2i", 0.2405, 0.0643, 0.635], ["C", "2i", 0.2747, 0.2995, 0.8312], ["C", "2i", 0.2951, 0.1681, 0.5409], ["C", "2i", 0.33, 0.3999, 0.7374], ["C", "2i", 0.3398, 0.3356, 0.5936], ["C", "2i", 0.3458, 0.0918, 0.1563], ["C", "2i", 0.3653, 0.2026, 0.305], ["H", "2i", -0.0017, 0.3743, 0.3069], ["H", "2i", 0.1465, 0.6862, 0.4246], ["H", "2i", 0.1844, 0.0507, 0.8468], ["H", "2i", 0.1816, 0.0135, 0.1], ["H", "2i", 0.2223, 0.739, 0.9351], ["H", "2i", 0.2171, 0.8754, 0.3823], ["H", "2i", 0.2641, 0.3505, 0.9425], ["H", "2i", 0.2662, 0.2759, 0.2897], ["H", "2i", 0.3093, 0.7086, 0.1968], ["H", "2i", 0.363, 0.5299, 0.7761], ["H", "2i", 0.3767, 0.4147, 0.5206], ["H", "2i", 0.4038, 0.1657, 0.0826], ["H", "2i", 0.4394, 0.0149, 0.1724], ["H", "2i", 0.5288, 0.2839, 0.3612], ["O", "2i", 0.0967, 0.4761, 0.2951], ["O", "2i", 0.1445, 0.8067, 0.6892], ["O", "2i", 0.2975, 0.0994, 0.4001], ["N", "2i", 0.1914, 0.8099, 0.4582]], "relaxed_in": "r²SCAN+rVV10", "starting_structure": "a measured one from the Crystallography Open Database"}, "ground_state": {"method": "r²SCAN+rVV10", "program": "our DFT code", "energy_above_hull_meV_per_atom": 159, "magnetic_order": "none"}, "notes_on_the_results": {"notes": ["What a shell has below the lowest energy that is counted, as in the 2s bands of N, O and F, is left out, so its count can be short. That limit may run through a band here, so the marks and centres of H 1s and N 2p may depend on it.", "The remaining notes are on the crystal's structure and ground state.", "Its volume ends 9% smaller than in the measured structure from which it began. The calculation leaves out thermal and zero-point expansion."]}, "run_times": {"this_property": ["Our DFT code, r²SCAN+rVV10 single point with density of states (60 atoms, 36 k-points, 441-point k-mesh for the density of states): 1.9 min on 16 vCPUs (AMD EPYC)."]}}